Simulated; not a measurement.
{"formula": "C13H10N4O", "space_group": "P-1", "property": "band gap", "method": {"name": "HSE06, without phonons or spin–orbit coupling, but for the values that name the coupling", "program": "dft", "known_error": "In our tests on crystals of molecules or rare-gas atoms, HSE06's gap was 2 to 4.6 eV narrower than our G₀W₀'s and 3.8 narrower than one measured band gap, though 0.3 above one edge of absorption."}, "notes": ["Coordinates of k are in the reciprocal axes of the conventional cell."], "values": {"band_gap_eV": 4.03, "gap_type": "indirect", "valence_top_at": "zone-boundary point k = (0, 0, 0.5)", "conduction_bottom_at": "zone-boundary point k = (0.5, −0.5, 0)", "least_direct_gap_eV": 4.1, "least_direct_gap_at": "zone-boundary point k = (0.5, −0.5, 0)", "band_gap_with_spin_orbit_eV": 4.03}, "structure": {"cell": {"a": 6.817, "b": 8.014, "c": 9.645, "alpha": 86.42, "beta": 78.78, "gamma": 90.27}, "sites": [["C", "2i", 0.0513, 0.3404, 0.2118], ["C", "2i", 0.0555, 0.2742, 0.3553], ["C", "2i", 0.0983, 0.7011, 0.5303], ["C", "2i", 0.1303, 0.5569, 0.8026], ["C", "2i", 0.1464, 0.1583, 0.5501], ["C", "2i", 0.1595, 0.7836, 0.2717], ["C", "2i", 0.2083, 0.1852, 0.4059], ["C", "2i", 0.2217, 0.9198, 0.0562], ["C", "2i", 0.263, 0.092, 0.6445], ["C", "2i", 0.2895, 0.6194, 0.5423], ["C", "2i", 0.317, 0.6172, 0.6962], ["C", "2i", 0.3791, 0.8137, 0.0138], ["C", "2i", 0.4127, 0.6895, 0.1124], ["H", "2i", 0.094, 0.4265, 0.7871], ["H", "2i", 0.1519, 0.558, 0.9117], ["H", "2i", 0.1851, 0.02, 0.985], ["H", "2i", 0.288, 0.4923, 0.5061], ["H", "2i", 0.3483, 0.1452, 0.3455], ["H", "2i", 0.352, 0.7446, 0.7188], ["H", "2i", 0.4144, 0.6844, 0.4709], ["H", "2i", 0.4451, 0.5403, 0.7083], ["H", "2i", 0.473, 0.8277, 0.9098], ["H", "2i", 0.4672, 0.3983, 0.9138], ["O", "2i", 0.1869, 0.3184, 0.1114], ["N", "2i", 0.0432, 0.7711, 0.4106], ["N", "2i", 0.1106, 0.9063, 0.1868], ["N", "2i", 0.301, 0.6713, 0.2427], ["N", "2i", 0.3792, 0.0421, 0.7096]], "relaxed_in": "r²SCAN+rVV10", "starting_structure": "a measured one from the Crystallography Open Database"}, "ground_state": {"method": "r²SCAN+rVV10", "program": "dft", "energy_above_hull_meV_per_atom": 247, "band_gap_eV": 3.18, "magnetic_order": "none"}, "notes_on_the_results": {"notes": ["Spin–orbit coupling doesn't change the gap in r²SCAN on this structure, and so is taken not to change HSE06's.", "The remaining notes are on the crystal's structure and ground state.", "Its volume ends 5% smaller than in the measured structure from which it began. The calculation leaves out thermal and zero-point expansion."]}, "run_times": {"this_property": ["HSE06 single point with band energies (56 atoms, 12 k-points, bands at 6 k-points): 32 s on 16 vCPUs (Intel Xeon).", "r²SCAN single point, 2 runs (56 atoms): 10 s (24 k-points) and 15 s (72 k-points) on 16 vCPUs.", "r²SCAN single point with band energies, 2 runs (56 atoms, 24 k-points): 18 s (bands at 38 k-points) and 48 s (bands at 108 k-points) on 16 vCPUs.", "r²SCAN+SOC single point with band energies (56 atoms, 24 k-points, with a search for the band edges over many further k-points): 38 s on 16 vCPUs (Intel Xeon).", "Together these used 43 vCPU-minutes.", "Of these, the runs added for a study of the band edges with spin–orbit coupling (methods run: r²SCAN, r²SCAN+SOC) used 34 vCPU-minutes.", "A calculation may also rest on runs that weren't added for it."]}}